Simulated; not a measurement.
{"formula": "LaZrTiIr2", "space_group": "I-4m2", "property": "Bader charges", "method": {"name": "r²SCAN, with Bader's analysis of the density", "program": "our DFT code", "known_error": "In our tests on over 100 crystals, our DFT code's and VASP's mean charges of an element differed by 0.01 e in the median, and by about 0.3 e at most, in perchlorates, where our DFT code's match a calculation with all the electrons."}, "notes": ["A Bader charge is not an oxidation state: in a salt it's usually smaller, and in an alloy it also counts how the atoms share the space.", "Our own script averages the atoms' charges, and gives any maximum of the density on a bond between two like atoms of a non-metal or metalloid to those atoms.", "Electrons between the atoms, as in an electride, count as an atom's unless the density has a maximum there.", "The values leave out spin–orbit coupling."], "structure": {"cell": {"a": 4.434, "c": 10.921}, "sites": [["La", "2a", 0, 0, 0], ["Zr", "2c", 0, 0.5, 0.25], ["Ti", "2d", 0, 0.5, 0.75], ["Ir", "4e", 0, 0, 0.379]], "relaxed_in": "r²SCAN", "starting_structure": "a calculated one from the Alexandria database"}, "values": {"mean_charges_e": {"La": 1.48, "Zr": 1.44, "Ti": 1.32, "Ir": -2.12}, "mean_basin_volumes_Å3": {"La": 22.6, "Zr": 14.6, "Ti": 11.5, "Ir": 29.4}}, "ground_state": {"method": "r²SCAN", "program": "our DFT code", "energy_above_hull_meV_per_atom": 23, "magnetic_order": "none"}, "run_times": {"this_property": ["Our DFT code, r²SCAN single point with Bader charges (5 atoms, 864 k-points): 24 s on 4 vCPUs (AMD EPYC)."]}}